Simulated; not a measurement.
{"material": "amorphous Zr₀.₈Ca₀.₂O₁.₈ on 4H-SiC", "family": "amorphous insulators on GaN and silicon carbide", "design": {"channel": "4H-SiC", "host": "Zr", "guest": "Ca", "share": 0.2, "nitrogen": 0}, "what": "one periodic stack of amorphous Zr₀.₈Ca₀.₂O₁.₈ and 4H-SiC(0001), with two interfaces", "formula": "Ca7Zr28C120H24O75Si120", "method": "Quenched from the melt with the learned potential PET-MAD, and partly relaxed in r²SCAN with the channel's inner planes held. The barriers use this stack's line-up, HSE06 edges for the channel, and dielectric-dependent PBE0 edges for the vibrating glass. The channel is two mirrored halves, whose backs are capped with hydrogen and face each other across a gap.", "check_against_measurements": {"summary": "Barriers for holes were compared with 18 photoemission values from three groups, mostly of simple oxides on GaN. A change of insulator within one group's values was 0.63 eV off, against 1.03 eV for predicting no change, but among the metal oxides alone it was hardly better than predicting no change. Barriers for electrons failed the same check (1.6 eV off, no better than no change), and oxynitrides, the interface's own dipole and the other properties are unchecked.", "properties": {"barrier for holes": {"bar": "missed, with an error in a change of 0.63 eV, where 0.5 was allowed and predicting no change gives 1.03", "least_change_taken_as_resolved": "0.65 eV"}}, "failed": {"barrier for electrons": "an error in a change of 1.63 eV, against a bar of 0.50 and 1.60 for predicting no change"}}, "known_limit": "Against 12 measured cases on GaN and SiC, ten of this method's conduction edges were within about 0.8 eV, as often high as low. MgO's was about 3 eV too low, and that of an oxide of Al and Ti 1.5 eV too high. So a change in the barrier for electrons between insulators was no better than predicting none.", "caveats": ["By our own rule, a cell is partly crystallised if its cations' strongest Bragg peak is over half a perfect crystal's. Glassy ones have 0.15 to 0.4 of it, and some lie between.", "The hybrid's gaps of these glasses can miss those of real films by about 2 eV either way. Silica's is 9.9 eV against a measured 8.9 (Afanas'ev and Stesmans, 2000), and MgO's barriers on GaN are 2.3 eV for holes and 0.1 for electrons, against a measured 1.2 and 2.8 (Supardan and colleagues, 2019)."], "quench_ps": 13.8, "partly_crystallised": false, "strongest_bragg_peak_of_the_cations": 0.345, "barriers_ev": {"electrons": 0.543, "holes": 2.138}, "r2scan_gap_at_one_k_point_ev": 2.664, "largest_force_left_ev_angstrom": 0.056, "structure_from_learned_potential": {"lattice_angstrom": [[9.228, 5.328, 0.0], [-9.228, 5.328, 0.0], [0.0, 0.0, 44.326]], "sites_fractional": [["Si", 0.0027, 0.5016, 0.6193], ["Si", 0.1671, 0.8349, 0.6179], ["Si", 0.007, 0.003, 0.6201], ["Si", 0.1725, 0.3396, 0.6197], ["Si", 0.331, 0.6709, 0.6178], ["Si", 0.334, 0.169, 0.6194], ["Si", 0.5025, 0.503, 0.6187], ["Si", 0.6613, 0.8347, 0.6197], ["Si", 0.5015, 0.0049, 0.6174], ["Si", 0.6696, 0.3408, 0.6185], ["Si", 0.8372, 0.6745, 0.6176], ["Si", 0.8363, 0.1671, 0.6191], ["C", 0.1649, 0.6676, 0.6038], ["C", 0.3338, 0.0038, 0.6043], ["C", 0.1696, 0.1716, 0.6051], ["C", 0.3365, 0.5049, 0.6047], ["C", 0.4987, 0.8361, 0.6037], ["C", 0.5003, 0.335, 0.6048], ["C", 0.6665, 0.67, 0.6046], ["C", 0.8349, 0.9992, 0.606], ["C", 0.6708, 0.1724, 0.6048], ["C", 0.837, 0.5049, 0.6046], ["C", 0.0032, 0.8381, 0.6037], ["C", 0.0032, 0.3348, 0.605], ["Si", 0.1659, 0.6666, 0.5614], ["Si", 0.3332, 0.0009, 0.5616], ["Si", 0.167, 0.1675, 0.562], ["Si", 0.3339, 0.5007, 0.5617], ["Si", 0.4998, 0.8335, 0.5614], ["Si", 0.4997, 0.3332, 0.5617], ["Si", 0.6663, 0.6674, 0.5618], ["Si", 0.8337, 0.9996, 0.5624], ["Si", 0.6676, 0.1679, 0.5618], ["Si", 0.8343, 0.5008, 0.5617], ["Si", 0.0005, 0.8343, 0.5614], ["Si", 0.0006, 0.3334, 0.562], ["C", 0.1667, 0.5, 0.5474], ["C", 0.3333, 0.8333, 0.5474], ["C", 0.1667, 1.0, 0.5474], ["C", 0.3333, 0.3333, 0.5474], ["C", 0.5, 0.6667, 0.5474], ["C", 0.5, 0.1667, 0.5474], ["C", 0.6667, 0.5, 0.5474], ["C", 0.8333, 0.8333, 0.5474], ["C", 0.6667, 1.0, 0.5474], ["C", 0.8333, 0.3333, 0.5474], ["C", 0.0, 0.6667, 0.5474], ["C", 0.0, 0.1667, 0.5474], ["Si", 0.1667, 0.5, 0.5046], ["Si", 0.3333, 0.8333, 0.5046], ["Si", 0.1667, 1.0, 0.5046], ["Si", 0.3333, 0.3333, 0.5046], ["Si", 0.5, 0.6667, 0.5046], ["Si", 0.5, 0.1667, 0.5046], ["Si", 0.6667, 0.5, 0.5046], ["Si", 0.8333, 0.8333, 0.5046], ["Si", 0.6667, 1.0, 0.5046], ["Si", 0.8333, 0.3333, 0.5046], ["Si", 0.0, 0.6667, 0.5046], ["Si", 0.0, 0.1667, 0.5046], ["C", 0.1667, 0.6667, 0.4904], ["C", 0.3333, 0.0, 0.4904], ["C", 0.1667, 0.1667, 0.4904], ["C", 0.3333, 0.5, 0.4904], ["C", 0.5, 0.8333, 0.4904], ["C", 0.5, 0.3333, 0.4904], ["C", 0.6667, 0.6667, 0.4904], ["C", 0.8333, 0.0, 0.4904], ["C", 0.6667, 0.1667, 0.4904], ["C", 0.8333, 0.5, 0.4904], ["C", 0.0, 0.8333, 0.4904], ["C", 0.0, 0.3333, 0.4904], ["Si", 0.1667, 0.6667, 0.4478], ["Si", 0.3333, 0.0, 0.4478], ["Si", 0.1667, 0.1667, 0.4478], ["Si", 0.3333, 0.5, 0.4478], ["Si", 0.5, 0.8333, 0.4478], ["Si", 0.5, 0.3333, 0.4478], ["Si", 0.6667, 0.6667, 0.4478], ["Si", 0.8333, 0.0, 0.4478], ["Si", 0.6667, 0.1667, 0.4478], ["Si", 0.8333, 0.5, 0.4478], ["Si", 0.0, 0.8333, 0.4478], ["Si", 0.0, 0.3333, 0.4478], ["C", 1.0, 0.5, 0.4338], ["C", 0.1667, 0.8333, 0.4338], ["C", 0.0, 0.0, 0.4338], ["C", 0.1667, 0.3333, 0.4338], ["C", 0.3333, 0.6667, 0.4338], ["C", 0.3333, 0.1667, 0.4338], ["C", 0.5, 0.5, 0.4338], ["C", 0.6667, 0.8333, 0.4338], ["C", 0.5, 1.0, 0.4338], ["C", 0.6667, 0.3333, 0.4338], ["C", 0.8333, 0.6667, 0.4338], ["C", 0.8333, 0.1667, 0.4338], ["Si", 1.0, 0.5, 0.391], ["Si", 0.1667, 0.8333, 0.391], ["Si", 0.0, 0.0, 0.391], ["Si", 0.1667, 0.3333, 0.391], ["Si", 0.3333, 0.6667, 0.391], ["Si", 0.3333, 0.1667, 0.391], ["Si", 0.5, 0.5, 0.391], ["Si", 0.6667, 0.8333, 0.391], ["Si", 0.5, 1.0, 0.391], ["Si", 0.6667, 0.3333, 0.391], ["Si", 0.8333, 0.6667, 0.391], ["Si", 0.8333, 0.1667, 0.391], ["C", 0.1667, 0.6667, 0.3768], ["C", 0.3333, 0.0, 0.3768], ["C", 0.1667, 0.1667, 0.3768], ["C", 0.3333, 0.5, 0.3768], ["C", 0.5, 0.8333, 0.3768], ["C", 0.5, 0.3333, 0.3768], ["C", 0.6667, 0.6667, 0.3768], ["C", 0.8333, 0.0, 0.3768], ["C", 0.6667, 0.1667, 0.3768], ["C", 0.8333, 0.5, 0.3768], ["C", 0.0, 0.8333, 0.3768], ["C", 0.0, 0.3333, 0.3768], ["H", 0.1667, 0.6667, 0.3527], ["H", 0.3333, 0.0, 0.3527], ["H", 0.1667, 0.1667, 0.3527], ["H", 0.3333, 0.5, 0.3527], ["H", 0.5, 0.8333, 0.3527], ["H", 0.5, 0.3333, 0.3527], ["H", 0.6667, 0.6667, 0.3527], ["H", 0.8333, 0.0, 0.3527], ["H", 0.6667, 0.1667, 0.3527], ["H", 0.8333, 0.5, 0.3527], ["H", 0.0, 0.8333, 0.3527], ["H", 0.0, 0.3333, 0.3527], ["Si", 0.9984, 0.5005, 0.9995], ["Si", 0.1689, 0.8332, 0.9982], ["Si", 0.9917, 0.999, 0.9973], ["Si", 0.1648, 0.3351, 0.0004], ["Si", 0.3339, 0.6677, 0.9991], ["Si", 0.3333, 0.1702, 0.9991], ["Si", 0.5011, 0.5017, 0.0019], ["Si", 0.6633, 0.8327, 0.0014], ["Si", 0.5017, 0.0068, 0.0004], ["Si", 0.6667, 0.3359, 0.0007], ["Si", 0.8349, 0.6674, 0.9987], ["Si", 0.8309, 0.1663, 0.0003], ["C", 0.1667, 0.6665, 0.0131], ["C", 0.3318, 0.0017, 0.0134], ["C", 0.1629, 0.166, 0.0124], ["C", 0.3321, 0.5015, 0.0143], ["C", 0.4967, 0.835, 0.0139], ["C", 0.499, 0.3337, 0.0147], ["C", 0.6691, 0.6681, 0.0142], ["C", 0.8307, 0.0002, 0.0144], ["C", 0.6675, 0.1695, 0.0146], ["C", 0.8341, 0.502, 0.014], ["C", 0.0016, 0.836, 0.0121], ["C", 0.9982, 0.3341, 0.0138], ["Si", 0.1668, 0.6667, 0.0564], ["Si", 0.3326, 0.0001, 0.0564], ["Si", 0.1657, 0.166, 0.0561], ["Si", 0.3328, 0.5004, 0.0569], ["Si", 0.4989, 0.8335, 0.0568], ["Si", 0.4997, 0.333, 0.057], ["Si", 0.6678, 0.667, 0.0569], ["Si", 0.8333, 0.0002, 0.0568], ["Si", 0.6668, 0.167, 0.057], ["Si", 0.8337, 0.5006, 0.0567], ["Si", 0.0006, 0.8342, 0.0558], ["Si", 0.9996, 0.3335, 0.0567], ["C", 0.1667, 0.5, 0.0709], ["C", 0.3333, 0.8333, 0.0709], ["C", 0.1667, 1.0, 0.0709], ["C", 0.3333, 0.3333, 0.0709], ["C", 0.5, 0.6667, 0.0709], ["C", 0.5, 0.1667, 0.0709], ["C", 0.6667, 0.5, 0.0709], ["C", 0.8333, 0.8333, 0.0709], ["C", 0.6667, 1.0, 0.0709], ["C", 0.8333, 0.3333, 0.0709], ["C", 0.0, 0.6667, 0.0709], ["C", 0.0, 0.1667, 0.0709], ["Si", 0.1667, 0.5, 0.1136], ["Si", 0.3333, 0.8333, 0.1136], ["Si", 0.1667, 1.0, 0.1136], ["Si", 0.3333, 0.3333, 0.1136], ["Si", 0.5, 0.6667, 0.1136], ["Si", 0.5, 0.1667, 0.1136], ["Si", 0.6667, 0.5, 0.1136], ["Si", 0.8333, 0.8333, 0.1136], ["Si", 0.6667, 1.0, 0.1136], ["Si", 0.8333, 0.3333, 0.1136], ["Si", 0.0, 0.6667, 0.1136], ["Si", 0.0, 0.1667, 0.1136], ["C", 0.1667, 0.6667, 0.1278], ["C", 0.3333, 0.0, 0.1278], ["C", 0.1667, 0.1667, 0.1278], ["C", 0.3333, 0.5, 0.1278], ["C", 0.5, 0.8333, 0.1278], ["C", 0.5, 0.3333, 0.1278], ["C", 0.6667, 0.6667, 0.1278], ["C", 0.8333, 0.0, 0.1278], ["C", 0.6667, 0.1667, 0.1278], ["C", 0.8333, 0.5, 0.1278], ["C", 0.0, 0.8333, 0.1278], ["C", 0.0, 0.3333, 0.1278], ["Si", 0.1667, 0.6667, 0.1704], ["Si", 0.3333, 0.0, 0.1704], ["Si", 0.1667, 0.1667, 0.1704], ["Si", 0.3333, 0.5, 0.1704], ["Si", 0.5, 0.8333, 0.1704], ["Si", 0.5, 0.3333, 0.1704], ["Si", 0.6667, 0.6667, 0.1704], ["Si", 0.8333, 0.0, 0.1704], ["Si", 0.6667, 0.1667, 0.1704], ["Si", 0.8333, 0.5, 0.1704], ["Si", 0.0, 0.8333, 0.1704], ["Si", 0.0, 0.3333, 0.1704], ["C", 1.0, 0.5, 0.1845], ["C", 0.1667, 0.8333, 0.1845], ["C", 0.0, 0.0, 0.1845], ["C", 0.1667, 0.3333, 0.1845], ["C", 0.3333, 0.6667, 0.1845], ["C", 0.3333, 0.1667, 0.1845], ["C", 0.5, 0.5, 0.1845], ["C", 0.6667, 0.8333, 0.1845], ["C", 0.5, 1.0, 0.1845], ["C", 0.6667, 0.3333, 0.1845], ["C", 0.8333, 0.6667, 0.1845], ["C", 0.8333, 0.1667, 0.1845], ["Si", 1.0, 0.5, 0.2272], ["Si", 0.1667, 0.8333, 0.2272], ["Si", 0.0, 0.0, 0.2272], ["Si", 0.1667, 0.3333, 0.2272], ["Si", 0.3333, 0.6667, 0.2272], ["Si", 0.3333, 0.1667, 0.2272], ["Si", 0.5, 0.5, 0.2272], ["Si", 0.6667, 0.8333, 0.2272], ["Si", 0.5, 1.0, 0.2272], ["Si", 0.6667, 0.3333, 0.2272], ["Si", 0.8333, 0.6667, 0.2272], ["Si", 0.8333, 0.1667, 0.2272], ["C", 0.1667, 0.6667, 0.2414], ["C", 0.3333, 0.0, 0.2414], ["C", 0.1667, 0.1667, 0.2414], ["C", 0.3333, 0.5, 0.2414], ["C", 0.5, 0.8333, 0.2414], ["C", 0.5, 0.3333, 0.2414], ["C", 0.6667, 0.6667, 0.2414], ["C", 0.8333, 0.0, 0.2414], ["C", 0.6667, 0.1667, 0.2414], ["C", 0.8333, 0.5, 0.2414], ["C", 0.0, 0.8333, 0.2414], ["C", 0.0, 0.3333, 0.2414], ["H", 0.1667, 0.6667, 0.2656], ["H", 0.3333, 0.0, 0.2656], ["H", 0.1667, 0.1667, 0.2656], ["H", 0.3333, 0.5, 0.2656], ["H", 0.5, 0.8333, 0.2656], ["H", 0.5, 0.3333, 0.2656], ["H", 0.6667, 0.6667, 0.2656], ["H", 0.8333, 0.0, 0.2656], ["H", 0.6667, 0.1667, 0.2656], ["H", 0.8333, 0.5, 0.2656], ["H", 0.0, 0.8333, 0.2656], ["H", 0.0, 0.3333, 0.2656], ["O", 0.501, 0.0033, 0.654], ["Zr", 0.466, 0.799, 0.8666], ["O", 0.8374, 0.1656, 0.6563], ["Zr", 0.1944, 0.982, 0.6865], ["O", 0.796, 0.3088, 0.758], ["Zr", 0.4674, 0.8468, 0.6829], ["O", 0.8285, 0.5042, 0.8277], ["O", 0.287, 0.1657, 0.7174], ["O", 0.6631, 0.336, 0.964], ["O", 0.3904, 0.714, 0.7637], ["O", 0.9768, 0.3851, 0.7108], ["O", 0.3313, 0.9175, 0.7078], ["Zr", 0.305, 0.8379, 0.7526], ["O", 0.7407, 0.7265, 0.715], ["O", 0.327, 0.1692, 0.6578], ["O", 0.4406, 0.9621, 0.8502], ["Zr", 0.2547, 0.9522, 0.8697], ["Zr", 0.8082, 0.3087, 0.6825], ["O", 0.0607, 0.8391, 0.9088], ["O", 0.1886, 0.2605, 0.7849], ["O", 0.341, 0.6677, 0.9603], ["O", 0.1553, 0.0737, 0.8738], ["O", 0.9684, 0.9969, 0.9603], ["O", 0.8077, 0.585, 0.7665], ["O", 0.2766, 0.7563, 0.8947], ["O", 0.5145, 0.5523, 0.7787], ["O", 0.7515, 0.8042, 0.9013], ["O", 0.1687, 0.6363, 0.7239], ["Ca", 0.2817, 0.512, 0.7956], ["O", 0.5703, 0.9218, 0.909], ["O", 0.5077, 0.4924, 0.6562], ["O", 0.0312, 0.4984, 0.7862], ["O", 0.2016, 0.3537, 0.7167], ["O", 0.4764, 0.3947, 0.9133], ["Zr", 0.7163, 0.0789, 0.7471], ["O", 0.8345, 0.685, 0.6542], ["O", 0.5108, 0.0472, 0.764], ["O", 0.6544, 0.8312, 0.9649], ["Zr", 0.1742, 0.5114, 0.6904], ["O", 0.0698, 0.7602, 0.7543], ["Ca", 0.1534, 0.0659, 0.9273], ["Zr", 0.5231, 0.2401, 0.931], ["O", 0.6499, 0.8731, 0.842], ["O", 0.3051, 0.6418, 0.8415], ["O", 0.3634, 0.0382, 0.913], ["O", 0.007, 0.4891, 0.6565], ["Zr", 0.5357, 0.6767, 0.74], ["O", 0.5046, 0.0216, 0.9634], ["Zr", 0.7964, 0.9246, 0.8059], ["Zr", 0.9631, 0.5231, 0.7432], ["Zr", 0.804, 0.4091, 0.8699], ["O", 0.7752, 0.1097, 0.7948], ["O", 0.4949, 0.5063, 0.9655], ["Zr", 0.1674, 0.1752, 0.8297], ["O", 0.591, 0.5266, 0.8482], ["O", 0.6394, 0.835, 0.6567], ["O", 0.9586, 0.3651, 0.8491], ["Ca", 0.9293, 0.8509, 0.8665], ["O", 0.8042, 0.5773, 0.8954], ["O", 0.8344, 0.1668, 0.963], ["O", 0.3406, 0.1795, 0.9621], ["O", 0.6653, 0.1673, 0.7104], ["Zr", 0.4734, 0.0835, 0.81], ["O", 0.9966, 0.4976, 0.9618], ["O", 0.5954, 0.3107, 0.794], ["O", 0.2868, 0.8938, 0.795], ["O", 0.5189, 0.4499, 0.7154], ["Zr", 0.8995, 0.8028, 0.7503], ["O", 0.1964, 0.3601, 0.657], ["Zr", 0.356, 0.4988, 0.9355], ["O", 0.3163, 0.6757, 0.6548], ["O", 0.0274, 0.0052, 0.6569], ["Zr", 0.6956, 0.5606, 0.6856], ["Ca", 0.0406, 0.7114, 0.8062], ["O", 0.9508, 0.0553, 0.8368], ["Zr", 0.9722, 0.656, 0.9293], ["O", 0.8483, 0.6643, 0.9618], ["Ca", 0.7861, 0.107, 0.8623], ["Zr", 0.1109, 0.1588, 0.7444], ["Zr", 0.1571, 0.4869, 0.8686], ["Zr", 0.8249, 0.331, 0.803], ["O", 0.2201, 0.3661, 0.845], ["O", 0.3274, 0.1209, 0.8298], ["O", 0.6793, 0.3618, 0.6558], ["Zr", 0.7624, 0.9518, 0.9306], ["O", 0.7992, 0.4818, 0.7091], ["O", 0.4024, 0.6297, 0.703], ["O", 0.6819, 0.2218, 0.8394], ["O", 0.1637, 0.3475, 0.9625], ["O", 0.0301, 0.9445, 0.7167], ["O", 0.6012, 0.8935, 0.7186], ["Ca", 0.8398, 0.9622, 0.6875], ["Zr", 0.6626, 0.5319, 0.8039], ["O", 0.0917, 0.7932, 0.8511], ["O", 0.9973, 0.9826, 0.7769], ["Zr", 0.6136, 0.581, 0.8897], ["O", 0.7162, 0.8492, 0.7642], ["O", 0.9828, 0.4788, 0.9023], ["Zr", 0.3729, 0.8652, 0.933], ["O", 0.8988, 0.1439, 0.9078], ["O", 0.9117, 0.1136, 0.7314], ["O", 0.4468, 0.6258, 0.8981], ["O", 0.6735, 0.2653, 0.9007], ["Ca", 0.5765, 0.2892, 0.7411], ["O", 0.18, 0.8191, 0.9607], ["Zr", 0.3442, 0.3408, 0.6885], ["O", 0.8205, 0.7511, 0.814], ["O", 0.1746, 0.395, 0.9079], ["O", 0.1679, 0.8404, 0.6546], ["Zr", 0.9858, 0.326, 0.9336]]}, "structure_after_r2scan": {"lattice_angstrom": [[9.228, 5.328, 0.0], [-9.228, 5.328, 0.0], [0.0, 0.0, 44.326]], "sites_fractional": [["Si", 0.0016, 0.4981, 0.6192], ["Si", 0.1663, 0.8319, 0.6175], ["Si", 0.007, 0.0003, 0.6199], ["Si", 0.1718, 0.3365, 0.6193], ["Si", 0.3301, 0.6676, 0.6176], ["Si", 0.3336, 0.1664, 0.6191], ["Si", 0.5023, 0.4998, 0.6185], ["Si", 0.6611, 0.8319, 0.6193], ["Si", 0.5004, 0.0013, 0.6177], ["Si", 0.6689, 0.3373, 0.6182], ["Si", 0.8367, 0.6716, 0.6175], ["Si", 0.836, 0.1639, 0.6187], ["C", 0.1643, 0.6648, 0.6037], ["C", 0.3337, 0.0013, 0.6043], ["C", 0.1693, 0.1691, 0.605], ["C", 0.3364, 0.5025, 0.6047], ["C", 0.4981, 0.8335, 0.6037], ["C", 0.5001, 0.3324, 0.6046], ["C", 0.6663, 0.6675, 0.6046], ["C", 0.8347, 0.9967, 0.6057], ["C", 0.6696, 0.1691, 0.6049], ["C", 0.8363, 0.5023, 0.6046], ["C", 0.0024, 0.8351, 0.6035], ["C", 0.0026, 0.3322, 0.6048], ["Si", 0.1656, 0.666, 0.5614], ["Si", 0.3332, 0.0005, 0.5616], ["Si", 0.1669, 0.167, 0.562], ["Si", 0.334, 0.5004, 0.5617], ["Si", 0.4995, 0.833, 0.5614], ["Si", 0.4997, 0.3327, 0.5617], ["Si", 0.6662, 0.6669, 0.5617], ["Si", 0.8337, 0.999, 0.5623], ["Si", 0.6673, 0.1673, 0.5618], ["Si", 0.8343, 0.5004, 0.5617], ["Si", 0.0003, 0.8338, 0.5614], ["Si", 0.0007, 0.333, 0.5619], ["C", 0.1667, 0.5, 0.5474], ["C", 0.3333, 0.8333, 0.5474], ["C", 0.1667, 1.0, 0.5474], ["C", 0.3333, 0.3333, 0.5474], ["C", 0.5, 0.6667, 0.5474], ["C", 0.5, 0.1667, 0.5474], ["C", 0.6667, 0.5, 0.5474], ["C", 0.8333, 0.8333, 0.5474], ["C", 0.6667, 1.0, 0.5474], ["C", 0.8333, 0.3333, 0.5474], ["C", 0.0, 0.6667, 0.5474], ["C", 0.0, 0.1667, 0.5474], ["Si", 0.1667, 0.5, 0.5046], ["Si", 0.3333, 0.8333, 0.5046], ["Si", 0.1667, 1.0, 0.5046], ["Si", 0.3333, 0.3333, 0.5046], ["Si", 0.5, 0.6667, 0.5046], ["Si", 0.5, 0.1667, 0.5046], ["Si", 0.6667, 0.5, 0.5046], ["Si", 0.8333, 0.8333, 0.5046], ["Si", 0.6667, 1.0, 0.5046], ["Si", 0.8333, 0.3333, 0.5046], ["Si", 0.0, 0.6667, 0.5046], ["Si", 0.0, 0.1667, 0.5046], ["C", 0.1667, 0.6667, 0.4904], ["C", 0.3333, 0.0, 0.4904], ["C", 0.1667, 0.1667, 0.4904], ["C", 0.3333, 0.5, 0.4904], ["C", 0.5, 0.8333, 0.4904], ["C", 0.5, 0.3333, 0.4904], ["C", 0.6667, 0.6667, 0.4904], ["C", 0.8333, 0.0, 0.4904], ["C", 0.6667, 0.1667, 0.4904], ["C", 0.8333, 0.5, 0.4904], ["C", 0.0, 0.8333, 0.4904], ["C", 0.0, 0.3333, 0.4904], ["Si", 0.1667, 0.6667, 0.4478], ["Si", 0.3333, 0.0, 0.4478], ["Si", 0.1667, 0.1667, 0.4478], ["Si", 0.3333, 0.5, 0.4478], ["Si", 0.5, 0.8333, 0.4478], ["Si", 0.5, 0.3333, 0.4478], ["Si", 0.6667, 0.6667, 0.4478], ["Si", 0.8333, 0.0, 0.4478], ["Si", 0.6667, 0.1667, 0.4478], ["Si", 0.8333, 0.5, 0.4478], ["Si", 0.0, 0.8333, 0.4478], ["Si", 0.0, 0.3333, 0.4478], ["C", 1.0, 0.5, 0.4338], ["C", 0.1667, 0.8333, 0.4338], ["C", 0.0, 0.0, 0.4338], ["C", 0.1667, 0.3333, 0.4338], ["C", 0.3333, 0.6667, 0.4338], ["C", 0.3333, 0.1667, 0.4338], ["C", 0.5, 0.5, 0.4338], ["C", 0.6667, 0.8333, 0.4338], ["C", 0.5, 1.0, 0.4338], ["C", 0.6667, 0.3333, 0.4338], ["C", 0.8333, 0.6667, 0.4338], ["C", 0.8333, 0.1667, 0.4338], ["Si", 1.0, 0.5, 0.391], ["Si", 0.1667, 0.8333, 0.391], ["Si", 0.0, 0.0, 0.391], ["Si", 0.1667, 0.3333, 0.391], ["Si", 0.3333, 0.6667, 0.391], ["Si", 0.3333, 0.1667, 0.391], ["Si", 0.5, 0.5, 0.391], ["Si", 0.6667, 0.8333, 0.391], ["Si", 0.5, 1.0, 0.391], ["Si", 0.6667, 0.3333, 0.391], ["Si", 0.8333, 0.6667, 0.391], ["Si", 0.8333, 0.1667, 0.391], ["C", 0.1667, 0.6667, 0.3768], ["C", 0.3333, 0.0, 0.3768], ["C", 0.1667, 0.1667, 0.3768], ["C", 0.3333, 0.5, 0.3768], ["C", 0.5, 0.8333, 0.3768], ["C", 0.5, 0.3333, 0.3768], ["C", 0.6667, 0.6667, 0.3768], ["C", 0.8333, 0.0, 0.3768], ["C", 0.6667, 0.1667, 0.3768], ["C", 0.8333, 0.5, 0.3768], ["C", 0.0, 0.8333, 0.3768], ["C", 0.0, 0.3333, 0.3768], ["H", 0.1667, 0.6667, 0.3527], ["H", 0.3333, 0.0, 0.3527], ["H", 0.1667, 0.1667, 0.3527], ["H", 0.3333, 0.5, 0.3527], ["H", 0.5, 0.8333, 0.3527], ["H", 0.5, 0.3333, 0.3527], ["H", 0.6667, 0.6667, 0.3527], ["H", 0.8333, 0.0, 0.3527], ["H", 0.6667, 0.1667, 0.3527], ["H", 0.8333, 0.5, 0.3527], ["H", 0.0, 0.8333, 0.3527], ["H", 0.0, 0.3333, 0.3527], ["Si", 0.9975, 0.4974, 0.9993], ["Si", 0.1689, 0.8307, 0.9981], ["Si", 0.9913, 0.9963, 0.9973], ["Si", 0.1641, 0.3325, 0.0008], ["Si", 0.3331, 0.6645, 0.999], ["Si", 0.3319, 0.1677, 0.9991], ["Si", 0.5012, 0.4999, 0.0017], ["Si", 0.6628, 0.8312, 0.0014], ["Si", 0.501, 0.0054, 0.0001], ["Si", 0.666, 0.3338, 0.0006], ["Si", 0.8347, 0.6652, 0.9986], ["Si", 0.8303, 0.1639, 0.0005], ["C", 0.1659, 0.6637, 0.013], ["C", 0.3315, 1.0, 0.0134], ["C", 0.1622, 0.1638, 0.0126], ["C", 0.3321, 0.4994, 0.0143], ["C", 0.4961, 0.8336, 0.0137], ["C", 0.4986, 0.3321, 0.0146], ["C", 0.6689, 0.6667, 0.0142], ["C", 0.8304, 0.9981, 0.0144], ["C", 0.6669, 0.1677, 0.0145], ["C", 0.8335, 0.4998, 0.0139], ["C", 0.0014, 0.8338, 0.012], ["C", 0.9978, 0.3321, 0.014], ["Si", 0.1665, 0.666, 0.0562], ["Si", 0.3326, 0.9998, 0.0563], ["Si", 0.1655, 0.1655, 0.0561], ["Si", 0.3327, 0.5001, 0.0569], ["Si", 0.4986, 0.8333, 0.0566], ["Si", 0.4996, 0.3327, 0.0569], ["Si", 0.6678, 0.6666, 0.0568], ["Si", 0.8332, 0.9997, 0.0568], ["Si", 0.6666, 0.1666, 0.0569], ["Si", 0.8335, 0.5001, 0.0566], ["Si", 0.0005, 0.8337, 0.0557], ["Si", 0.9994, 0.3332, 0.0568], ["C", 0.1667, 0.5, 0.0709], ["C", 0.3333, 0.8333, 0.0709], ["C", 0.1667, 1.0, 0.0709], ["C", 0.3333, 0.3333, 0.0709], ["C", 0.5, 0.6667, 0.0709], ["C", 0.5, 0.1667, 0.0709], ["C", 0.6667, 0.5, 0.0709], ["C", 0.8333, 0.8333, 0.0709], ["C", 0.6667, 1.0, 0.0709], ["C", 0.8333, 0.3333, 0.0709], ["C", 0.0, 0.6667, 0.0709], ["C", 0.0, 0.1667, 0.0709], ["Si", 0.1667, 0.5, 0.1136], ["Si", 0.3333, 0.8333, 0.1136], ["Si", 0.1667, 1.0, 0.1136], ["Si", 0.3333, 0.3333, 0.1136], ["Si", 0.5, 0.6667, 0.1136], ["Si", 0.5, 0.1667, 0.1136], ["Si", 0.6667, 0.5, 0.1136], ["Si", 0.8333, 0.8333, 0.1136], ["Si", 0.6667, 1.0, 0.1136], ["Si", 0.8333, 0.3333, 0.1136], ["Si", 0.0, 0.6667, 0.1136], ["Si", 0.0, 0.1667, 0.1136], ["C", 0.1667, 0.6667, 0.1278], ["C", 0.3333, 0.0, 0.1278], ["C", 0.1667, 0.1667, 0.1278], ["C", 0.3333, 0.5, 0.1278], ["C", 0.5, 0.8333, 0.1278], ["C", 0.5, 0.3333, 0.1278], ["C", 0.6667, 0.6667, 0.1278], ["C", 0.8333, 0.0, 0.1278], ["C", 0.6667, 0.1667, 0.1278], ["C", 0.8333, 0.5, 0.1278], ["C", 0.0, 0.8333, 0.1278], ["C", 0.0, 0.3333, 0.1278], ["Si", 0.1667, 0.6667, 0.1704], ["Si", 0.3333, 0.0, 0.1704], ["Si", 0.1667, 0.1667, 0.1704], ["Si", 0.3333, 0.5, 0.1704], ["Si", 0.5, 0.8333, 0.1704], ["Si", 0.5, 0.3333, 0.1704], ["Si", 0.6667, 0.6667, 0.1704], ["Si", 0.8333, 0.0, 0.1704], ["Si", 0.6667, 0.1667, 0.1704], ["Si", 0.8333, 0.5, 0.1704], ["Si", 0.0, 0.8333, 0.1704], ["Si", 0.0, 0.3333, 0.1704], ["C", 1.0, 0.5, 0.1845], ["C", 0.1667, 0.8333, 0.1845], ["C", 0.0, 0.0, 0.1845], ["C", 0.1667, 0.3333, 0.1845], ["C", 0.3333, 0.6667, 0.1845], ["C", 0.3333, 0.1667, 0.1845], ["C", 0.5, 0.5, 0.1845], ["C", 0.6667, 0.8333, 0.1845], ["C", 0.5, 1.0, 0.1845], ["C", 0.6667, 0.3333, 0.1845], ["C", 0.8333, 0.6667, 0.1845], ["C", 0.8333, 0.1667, 0.1845], ["Si", 1.0, 0.5, 0.2272], ["Si", 0.1667, 0.8333, 0.2272], ["Si", 0.0, 0.0, 0.2272], ["Si", 0.1667, 0.3333, 0.2272], ["Si", 0.3333, 0.6667, 0.2272], ["Si", 0.3333, 0.1667, 0.2272], ["Si", 0.5, 0.5, 0.2272], ["Si", 0.6667, 0.8333, 0.2272], ["Si", 0.5, 1.0, 0.2272], ["Si", 0.6667, 0.3333, 0.2272], ["Si", 0.8333, 0.6667, 0.2272], ["Si", 0.8333, 0.1667, 0.2272], ["C", 0.1667, 0.6667, 0.2414], ["C", 0.3333, 0.0, 0.2414], ["C", 0.1667, 0.1667, 0.2414], ["C", 0.3333, 0.5, 0.2414], ["C", 0.5, 0.8333, 0.2414], ["C", 0.5, 0.3333, 0.2414], ["C", 0.6667, 0.6667, 0.2414], ["C", 0.8333, 0.0, 0.2414], ["C", 0.6667, 0.1667, 0.2414], ["C", 0.8333, 0.5, 0.2414], ["C", 0.0, 0.8333, 0.2414], ["C", 0.0, 0.3333, 0.2414], ["H", 0.1667, 0.6667, 0.2656], ["H", 0.3333, 0.0, 0.2656], ["H", 0.1667, 0.1667, 0.2656], ["H", 0.3333, 0.5, 0.2656], ["H", 0.5, 0.8333, 0.2656], ["H", 0.5, 0.3333, 0.2656], ["H", 0.6667, 0.6667, 0.2656], ["H", 0.8333, 0.0, 0.2656], ["H", 0.6667, 0.1667, 0.2656], ["H", 0.8333, 0.5, 0.2656], ["H", 0.0, 0.8333, 0.2656], ["H", 0.0, 0.3333, 0.2656], ["O", 0.4983, 0.9961, 0.6543], ["Zr", 0.4561, 0.7778, 0.8671], ["O", 0.8366, 0.1598, 0.6558], ["Zr", 0.1996, 0.976, 0.6861], ["O", 0.7896, 0.2901, 0.7576], ["Zr", 0.4677, 0.8371, 0.6822], ["O", 0.8248, 0.4824, 0.8271], ["O", 0.2923, 0.1599, 0.7172], ["O", 0.6622, 0.3325, 0.9639], ["O", 0.3867, 0.6896, 0.7628], ["O", 0.9729, 0.3696, 0.7104], ["O", 0.3282, 0.9023, 0.7074], ["Zr", 0.3015, 0.8158, 0.7521], ["O", 0.7428, 0.7149, 0.7139], ["O", 0.3283, 0.1659, 0.6574], ["O", 0.4345, 0.9412, 0.8497], ["Zr", 0.25, 0.9324, 0.8699], ["Zr", 0.8045, 0.2969, 0.6823], ["O", 0.0568, 0.821, 0.9087], ["O", 0.1842, 0.2416, 0.7837], ["O", 0.3396, 0.6613, 0.9603], ["O", 0.1476, 0.0517, 0.8726], ["O", 0.9686, 0.9919, 0.9603], ["O", 0.8067, 0.5721, 0.7671], ["O", 0.2782, 0.7544, 0.8952], ["O", 0.5093, 0.5278, 0.7784], ["O", 0.7465, 0.7862, 0.9014], ["O", 0.1648, 0.6192, 0.724], ["Ca", 0.2779, 0.4903, 0.7955], ["O", 0.5682, 0.9069, 0.9087], ["O", 0.5078, 0.4871, 0.656], ["O", 0.025, 0.4758, 0.7859], ["O", 0.1932, 0.3351, 0.7163], ["O", 0.4703, 0.3794, 0.914], ["Zr", 0.7094, 0.0612, 0.7465], ["O", 0.8335, 0.6802, 0.6542], ["O", 0.5037, 0.028, 0.7632], ["O", 0.6521, 0.8272, 0.965], ["Zr", 0.1691, 0.4995, 0.6897], ["O", 0.0668, 0.7417, 0.7538], ["Ca", 0.1508, 0.0486, 0.927], ["Zr", 0.5188, 0.2243, 0.932], ["O", 0.637, 0.848, 0.8416], ["O", 0.2934, 0.6156, 0.8427], ["O", 0.3589, 0.0265, 0.913], ["O", 0.0036, 0.4821, 0.6564], ["Zr", 0.5323, 0.653, 0.7394], ["O", 0.5042, 0.0219, 0.9628], ["Zr", 0.7856, 0.8989, 0.8061], ["Zr", 0.958, 0.5058, 0.7433], ["Zr", 0.7972, 0.3886, 0.8694], ["O", 0.7623, 0.0846, 0.7941], ["O", 0.4972, 0.5045, 0.9652], ["Zr", 0.1539, 0.1432, 0.8275], ["O", 0.5827, 0.496, 0.8488], ["O", 0.639, 0.8302, 0.6563], ["O", 0.9466, 0.3357, 0.8486], ["Ca", 0.9226, 0.8276, 0.8665], ["O", 0.8007, 0.5606, 0.8949], ["O", 0.8336, 0.163, 0.9633], ["O", 0.3362, 0.1746, 0.9621], ["O", 0.6615, 0.1502, 0.7097], ["Zr", 0.4681, 0.0625, 0.8096], ["O", 0.9944, 0.4903, 0.9614], ["O", 0.5907, 0.2902, 0.7936], ["O", 0.2837, 0.8675, 0.7945], ["O", 0.5196, 0.4423, 0.7154], ["Zr", 0.8989, 0.7888, 0.7497], ["O", 0.1943, 0.3536, 0.6567], ["Zr", 0.3527, 0.4844, 0.9358], ["O", 0.315, 0.6701, 0.6548], ["O", 0.028, 0.0004, 0.6566], ["Zr", 0.6959, 0.5483, 0.6847], ["Ca", 0.0361, 0.6903, 0.8061], ["O", 0.9389, 0.0307, 0.8368], ["Zr", 0.9637, 0.6387, 0.9292], ["O", 0.8484, 0.6607, 0.9616], ["Ca", 0.7731, 0.0816, 0.8625], ["Zr", 0.1091, 0.1446, 0.7433], ["Zr", 0.1464, 0.4505, 0.8675], ["Zr", 0.8184, 0.3077, 0.8027], ["O", 0.2084, 0.336, 0.8428], ["O", 0.3172, 0.0947, 0.8281], ["O", 0.6786, 0.3554, 0.6557], ["Zr", 0.761, 0.9369, 0.9301], ["O", 0.7966, 0.4678, 0.7092], ["O", 0.3962, 0.6067, 0.702], ["O", 0.6736, 0.2005, 0.8392], ["O", 0.162, 0.3432, 0.9629], ["O", 0.0351, 0.9347, 0.7167], ["O", 0.594, 0.8727, 0.719], ["Ca", 0.8404, 0.9473, 0.6869], ["Zr", 0.6575, 0.5106, 0.8042], ["O", 0.0882, 0.7744, 0.8508], ["O", 0.9932, 0.9616, 0.778], ["Zr", 0.6075, 0.5604, 0.8897], ["O", 0.7134, 0.8196, 0.7643], ["O", 0.9782, 0.4593, 0.9015], ["Zr", 0.3727, 0.8551, 0.9337], ["O", 0.8918, 0.1303, 0.9078], ["O", 0.9049, 0.0918, 0.7317], ["O", 0.4408, 0.6074, 0.898], ["O", 0.665, 0.2512, 0.9005], ["Ca", 0.5652, 0.2677, 0.7407], ["O", 0.1827, 0.8173, 0.9609], ["Zr", 0.3437, 0.3366, 0.6883], ["O", 0.8098, 0.7281, 0.8166], ["O", 0.1704, 0.3726, 0.9079], ["O", 0.1673, 0.8349, 0.6542], ["Zr", 0.9826, 0.3129, 0.9339]]}, "definitions": "The barrier for holes is the channel's valence edge less the insulator's, and that for electrons is the insulator's conduction edge less the channel's. By our own rule, the glass's valence edge passes over one filled level for every 20 anions, which in oxides usually puts it 0.2 to 0.7 eV under the highest, and with nitrogen can put it further. Its conduction edge passes over up to as many empty levels that are spread over fewer than ten atoms.", "run_times": ["r²SCAN and HSE06 on the channel's crystal (8 atoms): 8 s on 16 vCPUs (Intel Xeon).", "melt, quench and vibrations of the glass with PET-MAD, 6 runs (98 atoms): 1,842 to 2,009 s each on 4 vCPUs (AMD EPYC).", "r²SCAN relaxation of the glass in the DFT code, 6 runs (98 atoms): 168 to 707 s each on 16 vCPUs (AMD EPYC, Intel Xeon).", "levels of the glass in the DFT code, once with HSE06 and twice with dielectric-dependent PBE0, 6 runs (98 atoms): 200 to 255 s each on 16 vCPUs (AMD EPYC).", "melt and quench of the insulator on the channel with PET-MAD, 10 runs (278 atoms): 494 to 1,716 s each on 16 vCPUs (AMD EPYC, Intel Xeon).", "r²SCAN relaxation of the stack in the DFT code, 10 runs (374 atoms): 199 to 509 s each on 16 vCPUs (Intel Xeon)."]}